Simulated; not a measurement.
{"formula": "Cs3MoF8", "space_group": "I-42m", "property": "refractive index and optical absorption", "method": {"name": "r²SCAN+U by independent particles, moved to HSE06's gap, without excitons, local fields, phonons or spin–orbit coupling", "program": "dft", "known_error": "We have no test on magnets, and in our tests on 54 other crystals with direct gaps over 1.2 eV, it missed the refractive index measured below the gap by 3% on average."}, "notes": ["In a magnet one shift for all transitions is crude, and those within an ion's own shell, which colour many such crystals, are missing.", "The onsets share the error of HSE06's gap. In our one test on a magnet of a 4d or 5d metal HSE06's gap was about 2 eV wider than the measured one, and in 44 magnetic insulators of 3d metals it missed by 0.7 eV on average.", "Coordinates of k are in the reciprocal axes of the conventional cell.", "The remaining notes are on the crystal's structure and ground state.", "The gap in r²SCAN+U may be too narrow, but a U on Mo or W can also open a gap in a crystal that is really a metal.", "r²SCAN+U can choose the wrong magnetic order, or give one to a crystal that really has none.", "A U can give moments to a compound with one d electron that really has none, as it does the metal SrVO₃, and VO₂, whose ions really pair."], "caution": "The crystal's structure or ground state is in some doubt; see the notes after the results.", "values": {"refractive_index_at_long_wavelengths": 1.61, "electronic_permittivity": 2.59, "refractive_index_at_589_nm": 1.63, "refractive_index_at_589_nm_by_polarisation": {"across c": 1.62, "along c": 1.64}, "birefringence_at_long_wavelengths": 0.021, "birefringence_at_589_nm": 0.022, "abbe_number": 51, "onset_of_direct_absorption_at_1_per_μm_eV": 5.99, "onset_above_band_gap_eV": 2.32, "onset_of_direct_absorption_at_10_per_μm_eV": 6.85, "direct_absorption_at_589_nm_per_μm": 0, "efficiency_of_an_ideal_solar_cell_0.5_μm_thick_by_direct_absorption_percent": 0.0}, "structure": {"cell": {"a": 7.113, "c": 9.076}, "sites": [["Cs", "2a", 0, 0, 0], ["Cs", "4d", 0, 0.5, 0.25], ["Mo", "2b", 0, 0, 0.5], ["F", "8i", 0.1159, 0.1159, 0.3223], ["F", "8i", 0.1919, 0.1919, 0.5654]], "relaxed_in": "r²SCAN+U (U = 2.7 eV on Mo)", "starting_structure": "a calculated one from the Alexandria database"}, "ground_state": {"method": "r²SCAN+U", "program": "dft", "energy_above_hull_meV_per_atom": 10, "magnetic_order": "ferromagnetic", "kind_of_order_is_decided_in_this_method": false}, "notes_on_the_results": {"notes": ["Every transition is moved up by 0.54 eV, which makes the least direct gap 3.81 eV, as in HSE06. The band gap in HSE06 is 3.66 eV, and without a phonon or the flip of a spin nothing is absorbed between the two.", "The transition across r²SCAN+U's least direct gap, at the zone-boundary point k = (0, 0, 1), is forbidden or nearly so: its Kane energy 2|p|²/m is under 0.01 eV. The first transition at that point whose mean Kane energy is 1 eV or more lies 3.00 eV higher.", "Direct absorption that is under 1 per μm, but can still matter in a thick piece, begins at the least direct gap of 3.81 eV.", "Some polarisation reaches 1 per μm at 5.94 eV, and at 6.36 eV all of them do, a spread of 0.42 eV. By axis, it is first reached at 6.24 eV across c and 5.94 eV along c. In between, the strongest absorption falls back to 0.71 per μm, at 6.19 eV.", "Up to 11 eV, the mean ε₂, smoothed by 0.1 eV, has 6 peaks, of which the lowest in energy and the most prominent are 1.9 at 7.2 eV, 3.4 at 7.9 eV, 3.2 at 8.4 eV and 2.6 at 9.7 eV.", "The remaining notes are on the crystal's structure and ground state.", "The crystal lies 10 meV per atom above another structure of this formula, one built by analogy with a form of K₃TaF₈, in space group Cmc2_1.", "The magnetic order is undecided, since the lowest states are too close to rank with confidence.", "The gap depends on the order: in r²SCAN+U and on the same k-points, another state, with opposed spins and no net moment, has a gap that is 0.13 eV wider."]}, "run_times": {"this_property": ["HSE06 single point with band energies (12 atoms, 3×3×3 k-mesh, bands at 4 k-points, spin-polarised): 16 s on 16 vCPUs (AMD EPYC).", "r²SCAN+U single point with independent-particle optics (12 atoms, 192 k-points, 48-point k-mesh for the optics, 100 bands, k·p interpolation between the k-points, spin-polarised): 2.0 min on 4 vCPUs (AMD EPYC).", "r²SCAN+U single point with independent-particle optics (12 atoms, 192 k-points, 1 k-point for the optics, 27 empty bands, spin-polarised): 82 s on 4 vCPUs (AMD EPYC).", "Together these used 18 vCPU-minutes."]}}